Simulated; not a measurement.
{"step": "BOC(CH3)(CHC(CH3)(O))* → acac* + B*", "abbreviations": {"acac": "acetylacetonate, C5H7O2"}, "face": "Ru(10-15)", "about": "Part of a network of reactions for the thermal atomic layer deposition of Ru on itself. The slab was cut from the crystal at rev-vdW-DF2's lattice (a = 2.711, c = 4.276 Å), and is 7.2 Å thick, with its lowest 50% of atoms held. It has narrow (0001) terraces, between steps of both close-packed sorts. In rev-vdW-DF2's tests of this slab with Cl, CO and an adatom, a finer k-mesh than the energies' moved an energy of adsorption by up to 0.01 eV (0.6%), a wider cell (where the site was the same) by 0.01 eV (0.6%), and more held layers by 0.13 eV (7.0%), where the percentages are of those energies' mean size.", "method": "Plane-wave PAW DFT in our DFT code. rev-vdW-DF2 made the structures and vibrations, from starts that learned potentials proposed, and r²SCAN+rVV10, optB88-vdW and RPBE are single points on those structures. optB88-vdW is close kin to rev-vdW-DF2, so their agreement shows little, and RPBE has no dispersion, so it binds large fragments too weakly. A star marks what is adsorbed. Each fragment is alone in its cell on a clean face, where a film that grows is crowded and rough. Energies are electronic, with no zero-point energy unless they say so. The slab is Ru80, with its lowest 40 atoms held, in a cell of 1.35 nm² by 25 Å, with a dipole correction. Its k-mesh is 2×2 shifted for structures and 3×3 for energies, which are extrapolated from a Gaussian smearing of 0.2 eV. Each energy had a search for lower electronic states. rev-vdW-DF2's also tested for a magnet, and the other methods have spin only where it found one. Wavenumbers are with the slab held still, so by the reduced mass the stretch of a bond to one of its atoms is too low, by up to about half where that atom is much the lighter. Reactants and products are each at their lowest found, and apart, from runs that aren't among those timed here. Atoms count as bonded within 1.22 times the sum of their covalent radii plus 0.1 Å, and hollows of different stacking aren't told apart.", "search": "The learned potential PET-MAD began 18 scans and 40 guesses with the bonds half made, and refined the lowest, which it also tried at 24 other places. Another learned potential climbed from 32 copies of the lowest tops. DFT tried 2 of the lowest paths, and a lower one may exist. Moves between sites and conformers are taken to be faster than the step. One calculator jumped between all these structures, which is the likely cause of any warning on its trajectory's energy.", "known_errors": ["Against 15 barriers of small molecules on Ru, Rh, Ir and NiAl, derived from measurements (three are those of functionals that match molecular beams, one of them RPBE), the mean absolute error was 0.41 eV (46% of the mean size) in rev-vdW-DF2, 0.50 (55%) in r²SCAN+rVV10, 0.35 (39%) in optB88-vdW and 0.16 (18%) in RPBE. On average rev-vdW-DF2 put the 7 from the gas 0.56 eV (77%) too low, the 5 splittings on the surface 0.29 eV (31%) too low and the 3 recombinations 0.28 eV (22%) too high. In rev-vdW-DF2, 29 differences between them of over 0.2 eV (0.87 on average) were 58% off, and 86% had the right sign. So rev-vdW-DF2 missed our pass mark (0.2 eV and 25%, with differences under 50% off and 85% right in sign). RPBE met it. Trends between faces are barely tested. No measured case had a halogen, a precursor or a large ligand, or was on Mo or a silicide.", "A random 162 steps were searched again on PET-MAD alone, about three times as hard and from another seed. In rev-vdW-DF2 its top was over 0.1 eV lower (about 14% of a typical barrier) in 24, and that much higher in 11. Only 10 of the lower ones were converged saddles that lead to the products, and those were at most 0.5 eV lower.", "As a test of the program alone, VASP made r²SCAN+rVV10 single points on the same structures for 1099 steps of smaller fragments without spin. Its barriers differed from our DFT code's by a mean 0.004 eV (0.6% of their mean size), and by at most 0.03."], "outcome": "The top is a saddle that was converged on DFT's forces, with a negative curvature along its mode. DFT relaxations from its two sides gave the structures before and after it. Those could stop at 0.05 eV/Å, so either may be a shelf and no true minimum.", "top_above_the_reactants_eV": {"rev-vdW-DF2": 0.82, "r²SCAN+rVV10": 0.81, "optB88-vdW": 0.88, "RPBE": 0.82, "range": "0.07 eV, 8% of their mean size (0.07 eV without RPBE)"}, "reaction_energy_eV": {"rev-vdW-DF2": 0.06, "r²SCAN+rVV10": -0.08, "optB88-vdW": 0.11, "RPBE": -0.05, "range": "0.19 eV, of values near zero (0.19 eV without RPBE)", "signs": "differ"}, "rates": {"about": "By transition-state theory, at kT/h over the highest in free energy of the top and the two sides, with no tunnelling, diffusion or count of equivalent paths. Where two fragments meet, a constant is per site, and is to be multiplied by both coverages. The adsorbate's atoms vibrate harmonically on a rigid slab, with imaginary modes and those under 50 cm⁻¹ raised to that, which understates the entropy of what is loosely bound.", "°C": [200, 300, 400], "forward": {"rev-vdW-DF2_zero_point_change_to_the_top_eV": -0.05, "rev-vdW-DF2_prefactor_over_the_top_at_300_°C_per_s": "4.9e+12", "log10_rate_constant_per_s": {"rev-vdW-DF2": [4.4, 5.9, 6.9], "r²SCAN+rVV10": [4.5, 6.0, 7.0], "optB88-vdW": [3.8, 5.4, 6.5], "RPBE": [4.4, 5.9, 7.0], "range": [0.7, 0.6, 0.5], "range_without_RPBE": [0.7, 0.6, 0.5]}}, "backward": {"rev-vdW-DF2_zero_point_change_to_the_top_eV": -0.04, "rev-vdW-DF2_prefactor_over_the_top_at_300_°C_per_s": "6.3e+12", "log10_rate_constant_per_s": {"rev-vdW-DF2": [5.0, 6.4, 7.4], "r²SCAN+rVV10": [3.7, 5.3, 6.5], "optB88-vdW": [4.9, 6.3, 7.3], "RPBE": [3.9, 5.5, 6.6], "range": [1.3, 1.1, 0.9], "range_without_RPBE": [1.3, 1.1, 0.9]}}}, "in_rev-vdW-DF2": {"apart": {"BOC(CH3)(CHC(CH3)(O))*": "B to 3 Ru; C to 1 Ru (×2); O to 1 Ru", "B*": "B to 4 Ru", "acac*": "O to 1 Ru (×2); C to 1 Ru (×2)"}, "along_the_path": {"before": {"eV_against_the_top_on_the_structures_mesh": -0.13, "parting_B1–O2_Å": 1.54, "bonded": "B to 5 Ru; O to 1 Ru (×2); C to 1 Ru (×2)"}, "top": {"eV_against_the_top_on_the_structures_mesh": 0.0, "parting_B1–O2_Å": 1.94, "bonded": "B to 4 Ru; O to 1 Ru (×2); C to 1 Ru (×2)"}, "after": {"eV_against_the_top_on_the_structures_mesh": -0.34, "parting_B1–O2_Å": 2.94, "bonded": "B to 5 Ru; O to 1 Ru (×2); C to 1 Ru (×2)"}}, "at_the_top": {"bonds_to_the_slab_Å": {"B1–Ru(s)": [2.15, 2.16, 2.24, 2.27], "O2–Ru(s)": [2.2], "C8–Ru(s)": [2.29], "C10–Ru(s)": [2.22], "O15–Ru(s)": [1.98]}, "own_bonds_Å": {"O2–C3": 1.31, "C3–C4": 1.49, "C3–C8": 1.43, "C8–C10": 1.47, "C10–C11": 1.52, "C10–O15": 1.35}, "bader_charge_e": -0.7, "bader_charges_e": {"B1": 0.1, "O2": -1.11, "C3": 0.69, "C4": 0.0, "C8": -0.13, "C10": 0.52, "C11": 0.02, "O15": -1.01}, "work_function_eV": {"clean": 4.87, "with_it": 4.38}, "d_band_centre_of_the_bonded_atoms_when_clean_eV": -1.42, "largest_move_of_a_slab_atom_Å": 0.13, "wavenumbers_cm-1": "215i 69 86 106 136 141 152 185 234 255 284 333 369 383 436 443 489 516 575 615 797 849 879 969 976 985 998 1116 1184 1228 1310 1334 1343 1391 1400 1416 1418 1427 2871 2914 2959 2984 3028 3046 3060", "structure_Å": "B1 0.00 0.00 0.09; O2 -1.58 -0.20 1.19; C3 -1.97 -1.25 1.87; C4 -0.89 -2.06 2.51; H5 -1.27 -2.96 3.00; H6 -0.37 -1.42 3.25; H7 -0.13 -2.33 1.75; C8 -3.34 -1.60 2.05; H9 -3.47 -2.50 2.66; C10 -4.53 -0.73 2.00; C11 -5.75 -1.23 2.75; H12 -6.65 -0.72 2.38; H13 -5.89 -2.31 2.65; H14 -5.63 -0.99 3.83; O15 -4.42 0.61 1.93; Ru(s) -0.54 1.36 -1.49; Ru(s) -0.25 -1.40 -1.51; Ru(s) 1.65 1.54 -0.11; Ru(s) 1.93 -1.11 -0.11; Ru(s) -2.59 -0.23 -0.76; Ru(s) -4.51 -1.89 0.11; Ru(s) -4.90 0.86 0.02"}}, "run_times": ["a search for a fragment's poses with the learned potential PET-MAD (95 atoms): 963 s on 16 vCPUs (Intel Xeon).", "a search for a step's saddles with the learned potential PET-MAD (95 atoms): 2,278 s on 16 vCPUs (Intel Xeon).", "rev-vdW-DF2 search for a saddle and its ends in our DFT code, with the learned potential PET-MAD choosing the steps (95 atoms): 1,377 s on 16 vCPUs (Intel Xeon).", "rev-vdW-DF2 relaxation of a slab in our DFT code (80 atoms): 45 s on 16 vCPUs (AMD EPYC).", "rev-vdW-DF2 single point on a slab in our DFT code, with a search for lower electronic states, 3 runs (80 to 95 atoms): 31 to 506 s each on 16 vCPUs (AMD EPYC).", "r²SCAN+rVV10 single point on a slab in our DFT code, with a search for lower electronic states, 2 runs (80 to 95 atoms): 170 to 250 s each on 16 vCPUs (AMD EPYC).", "optB88-vdW single point on a slab in our DFT code, with a search for lower electronic states, 2 runs (80 to 95 atoms): 45 to 202 s each on 16 vCPUs (AMD EPYC, Intel Xeon).", "RPBE single point on a slab in our DFT code, with a search for lower electronic states, 2 runs (80 to 95 atoms): 39 to 177 s each on 16 vCPUs (AMD EPYC, Intel Xeon).", "searches for saddles and their ends with a learned potential, and not DFT (95 atoms): 41 s on one shared H100.", "rev-vdW-DF2 force constants of an adsorbate by finite differences in our DFT code, 3 runs (95 atoms): 1,099 to 1,915 s each on 16 vCPUs (AMD EPYC, Intel Xeon)."]}